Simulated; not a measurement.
{"formula": "K3Tl3MnO8", "space_group": "R-3m", "property": "altermagnetism and spin splitting", "method": {"name": "r²SCAN", "program": "dft", "known_error": "Its classing of a given order agreed with a second analysis for all 137 antiferromagnets in our tests, so it is as sure as the calculated order and structure."}, "notes": ["These values belong to the calculated collinear order, which may well not be the real one, and another order would have others.", "The values leave out spin–orbit coupling.", "The remaining notes are on the crystal's structure and ground state.", "r²SCAN can choose the wrong magnetic order, or give one to a crystal that really has none."], "caution": "The crystal's structure or ground state is in some doubt; see the notes after the results.", "values": {"is_altermagnet": false, "largest_spin_moment_within_a_sphere_μB": 2.61}, "structure": {"cell": {"a": 6.618, "c": 18.601}, "sites": [["K", "9d", 0.5, 0, 0.5], ["Tl", "9e", 0.5, 0, 0], ["Mn", "3a", 0, 0, 0], ["O", "6c", 0, 0, 0.2689], ["O", "18h", 0.1422, 0.8578, 0.0576]], "relaxed_in": "r²SCAN", "starting_structure": "a calculated one from the Alexandria database"}, "ground_state": {"method": "r²SCAN", "program": "dft", "energy_above_hull_meV_per_atom": 45, "magnetic_order": "antiferromagnetic"}, "notes_on_the_results": {"notes": ["In the calculated order, spins are opposed in 2/3 of the Mn–Mn pairs at 6.62 Å and in 1/3 at 7.28 Å. The real crystal's pattern can be another.", "It isn't an altermagnet, since a translation takes one spin's atoms to the other's, which makes the two spins' bands the same at every k-point. None of the orders that were searched is one.", "The remaining notes are on the crystal's structure and ground state.", "Without a U, the gap in r²SCAN of a compound with moments on an open d shell can be several times too narrow."]}}